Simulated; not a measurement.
{"formula": "C16H8In2O10", "space_group": "I4_122", "property": "orbital make-up of the electronic states", "method": {"name": "r²SCAN+rVV10, with Löwdin's projections of the states", "program": "our DFT code", "known_error": "In our tests on 61 crystals, our DFT code and VASP agreed within 0.05 eV on a centre and 1 point on a share nine times in ten, but another choice of orbitals often changes a share by 10 to 60% of itself, and typically moves a centre by 0.1 eV, or by 0.3 for an early metal's d and 0.7 for a metal's p."}, "notes": ["Our DFT code projects the states on free atoms' orbitals, made orthogonal by Löwdin's method, and our own script averages over energy, so counts and shares are approximate.", "A shell's centre is the mean energy of the middle 80% of its filled states, over all its element's atoms, and its marks are the means around their 10% and 90% points. Its count includes its share of the bonds, so a formally empty shell has one too.", "What a shell has below the lowest energy that is counted, as in the 2s bands of N, O and F, is left out, so its count can be short.", "Energies are from the valence-band top, and states are counted down to −12 eV, or −17 for In 5s. A shell may have gaps between its marks, so its centre is a mean and needn't be a level. Weight in a distant band can pull a mark far out, and the centre too.", "The shares of the highest filled and the lowest empty state are means over any states that are degenerate with them. Those within 0.3 eV can differ, since a flatter band nearby can outweigh that state.", "The rest of the states lies in shells that aren't named, such as most elements' outer s, or in no orbital, as between the atoms.", "These states are calculated without spin–orbit coupling, which would split In 5p.", "The remaining notes are on the crystal's structure and ground state.", "The gap in r²SCAN+rVV10 is typically 20 to 30% too narrow, by our tests."], "values": {"filled_shells": {"In 5s": {"electrons_per_atom": 0.5, "centre_eV": -6.65, "lower_mark_eV": -9.4, "upper_mark_eV": -2.5}, "In 5p": {"electrons_per_atom": 0.8, "centre_eV": -5.27, "lower_mark_eV": -8.4, "upper_mark_eV": -1.8}, "H 1s": {"electrons_per_atom": 0.6, "centre_eV": -5.43, "lower_mark_eV": -9.3, "upper_mark_eV": -3.0}, "C 2p": {"electrons_per_atom": 2.6, "centre_eV": -4.67, "lower_mark_eV": -9.4, "upper_mark_eV": -0.8}, "O 2p": {"electrons_per_atom": 4.7, "centre_eV": -3.24, "lower_mark_eV": -7.2, "upper_mark_eV": -1.0}}, "shares_within_0.3_eV_of_the_valence_band_top_percent": {"C 2p": 93, "O 2p": 6, "the rest": 1}, "shares_within_0.3_eV_of_the_conduction_band_bottom_percent": {"C 2p": 81, "O 2p": 13, "In 5p": 1, "the rest": 4}, "shares_of_the_highest_filled_state_percent": {"C 2p": 92, "O 2p": 7, "the rest": 1}, "shares_of_the_lowest_empty_state_percent": {"C 2p": 77, "O 2p": 15, "In 5p": 2, "the rest": 5}}, "structure": {"cell": {"a": 15.53, "c": 12.377}, "sites": [["In", "8e", 0.1857, 0.8143, 0], ["H", "8c", 0, 0, 0.1257], ["H", "8f", 0.6864, 0.25, 0.125], ["H", "16g", 0.0641, 0.6228, 0.8261], ["C", "8c", 0, 0, 0.213], ["C", "8c", 0, 0, 0.4403], ["C", "16g", 0.0368, 0.5678, 0.8678], ["C", "16g", 0.0388, 0.5668, 0.9803], ["C", "16g", 0.0842, 0.6368, 0.0403], ["O", "8f", 0.7482, 0.25, 0.125], ["O", "16g", 0.095, 0.7074, 0.992], ["O", "16g", 0.1091, 0.6181, 0.1347]], "relaxed_in": "r²SCAN+rVV10", "starting_structure": "a measured one from the Crystallography Open Database"}, "ground_state": {"method": "r²SCAN+rVV10", "program": "our DFT code", "energy_above_hull_meV_per_atom": 179, "magnetic_order": "none"}, "run_times": {"this_property": ["Our DFT code, r²SCAN+rVV10 single point with density of states (72 atoms, 3×3×3 k-mesh, 6×6×6 k-mesh for the density of states): 5.3 min on 16 vCPUs (AMD EPYC)."]}}